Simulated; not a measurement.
{"formula": "NaCu2SnF8", "space_group": "Cmmm", "property": "orbital make-up of the electronic states", "method": {"name": "r²SCAN+U (U = 3 eV on Cu), with Löwdin's projections of the states", "program": "our DFT code", "known_error": "In our tests on eleven compounds of Cr to Ni, VASP's U, which acts on other orbitals than our DFT code's, gave the d states 1 to 9 points more of the valence edge, in one made the lowest empty state another band's, and moved the d states' centre up by up to 0.4 eV and the anion's p down by up to 0.6 in the five where those were compared, while another choice of orbitals often changes a share by 10 to 60% of itself."}, "notes": ["Our DFT code projects the states on free atoms' orbitals, made orthogonal by Löwdin's method, and our own script averages over energy, so counts and shares are approximate.", "A shell's centre is the mean energy of the middle 80% of its filled states, over all its element's atoms, and its marks are the means around their 10% and 90% points. Its count includes its share of the bonds, so a formally empty shell has one too.", "What a shell has below the lowest energy that is counted, as in the 2s bands of N, O and F, is left out, so its count can be short.", "Energies are from the Fermi level, and states are counted down to −12 eV, or −17 for Sn 5s. A shell may have gaps between its marks, so its centre is a mean and needn't be a level. Weight in a distant band can pull a mark far out, and the centre too.", "The U lowers the filled states of the shell that it acts on and raises the empty ones, so these figures depend on its size.", "Densities of states are of both spins, and are converged to about 5%, except beside narrow peaks and in dips. Those at the Fermi level are averaged over about 0.1 eV, so beside a steep edge they take in its tail.", "The rest of the states lies in shells that aren't named, such as most elements' outer s, or in no orbital, as between the atoms. Most metals' empty p shells aren't projected on, so their neighbours' counts and shares take in part of that weight.", "These states are calculated without spin–orbit coupling, which would split Sn 5p.", "The remaining notes are on the crystal's structure and ground state.", "r²SCAN+U can choose the wrong magnetic order, or give one to a crystal that really has none."], "caution": "The crystal's structure or ground state is in some doubt; see the notes after the results.", "values": {"filled_shells": {"Cu 3d": {"electrons_per_atom": 9.5, "centre_eV": -2.81, "lower_mark_eV": -5.3, "upper_mark_eV": -1.7}, "Sn 5s": {"electrons_per_atom": 0.5, "centre_eV": -10.01, "lower_mark_eV": -10.2, "upper_mark_eV": -8.1}, "Sn 5p": {"electrons_per_atom": 0.7, "centre_eV": -7.63, "lower_mark_eV": -8.3, "upper_mark_eV": -5.9}, "F 2p": {"electrons_per_atom": 5.7, "centre_eV": -5.92, "lower_mark_eV": -7.8, "upper_mark_eV": -4.1}}, "states_at_the_fermi_level_per_eV_per_atom": 0.32, "mean_states_per_eV_per_atom_in_ranges_from_the_fermi_level": {"−1.5 to 0 eV": 0.056, "−0.3 to 0 eV": 0.28, "0 to 0.3 eV": 0.27, "0 to 1.5 eV": 0.066}, "shares_at_the_fermi_level_percent": {"Cu 3d": 84, "F 2p": 13, "the rest": 2}, "states_at_the_fermi_level_per_eV_per_atom_of_its_element": {"Cu 3d": 1.61, "Sn 5s": 0.014, "Sn 5p": 0.009, "F 2p": 0.062}}, "structure": {"cell": {"a": 6.753, "b": 7.211, "c": 6.533}, "sites": [["Na", "2a", 0, 0, 0], ["Cu", "4l", 0, 0.5, 0.2365], ["Sn", "2d", 0, 0, 0.5], ["F", "4g", 0.3162, 0, 0], ["F", "4h", 0.3015, 0, 0.5], ["F", "8n", 0, 0.1883, 0.284]], "relaxed_in": "r²SCAN+U (U = 3 eV on Cu)", "starting_structure": "a calculated one from the Alexandria database"}, "ground_state": {"method": "r²SCAN+U", "program": "our DFT code", "energy_above_hull_meV_per_atom": 86, "magnetic_order": "ferromagnetic", "kind_of_order_is_decided_in_this_method": false}, "notes_on_the_results": {"notes": ["Within 1.5 eV of the Fermi level the density of states, per eV and atom and averaged over about 0.1 eV, is highest (0.43) at −0.10 eV. It stays above half of that from −0.18 to +0.28 eV. Unaveraged, it is under 0.002, as in a gap or a very light band, from about −1.63 to −0.18 eV.", "The remaining notes are on the crystal's structure and ground state.", "The lowest calculated mixture of competing phases rests on the fitted energy of Cu, with which that metal's compounds are usually off by 0.1 eV for each of its atoms, and seldom by over 0.3. Alloys and other metal-rich compounds of Cu are left out in r²SCAN+U, and one of them might lower the mixture.", "The magnetic order is undecided, since the lowest states are too close to rank with confidence.", "The electrons with a U may settle in several states, and this is the lowest that a search found in this cell.", "The ground state's Fermi level lies about 0.1 eV above a gap of about 1.5 eV, with 1 electron between them for every 12 atoms, and about 0.3 eV below a gap of about 0.6 eV, with 1 hole between them for every 12 atoms.", "The crystal comes out as a metal with its U, which suits insulators: a U favours moments, and an order of charges or orbitals that would open a gap can be missed."]}, "run_times": {"this_property": ["Our DFT code, r²SCAN+U single point with density of states (12 atoms, 294 k-points, 1,690-point k-mesh for the density of states, spin-polarised): 28 s on 16 vCPUs (AMD EPYC)."]}}